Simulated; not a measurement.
{"formula": "K3Cd2Cl2F5", "space_group": "I4/mmm", "property": "band gap", "method": {"name": "HSE06, without phonons or spin–orbit coupling, but for the values that name the coupling", "program": "dft"}, "notes": ["Coordinates of k are in the reciprocal axes of the conventional cell."], "structure": {"cell": {"a": 4.439, "c": 24.033}, "sites": [["K", "2a", 0, 0, 0], ["K", "4e", 0, 0, 0.1694], ["Cd", "4e", 0, 0, 0.409], ["Cl", "4e", 0, 0, 0.3029], ["F", "2b", 0, 0, 0.5], ["F", "8g", 0, 0.5, 0.0869]], "relaxed_in": "r²SCAN", "starting_structure": "a calculated one from the Alexandria database"}, "values": {"band_gap_eV": 5.29, "gap_type": "indirect", "valence_top_at": "zone-boundary point k = (0.5, 0.5, 0)", "conduction_bottom_at": "Γ", "least_direct_gap_eV": 5.42, "least_direct_gap_at": "Γ", "band_gap_with_spin_orbit_eV": 5.28}, "ground_state": {"method": "r²SCAN", "program": "dft", "energy_above_hull_meV_per_atom": 8, "band_gap_eV": 4.25, "magnetic_order": "none"}, "notes_on_the_results": {"notes": ["The gap with spin–orbit coupling is HSE06's, less the 0.01 eV that the coupling takes from the gap in r²SCAN on this structure."], "on_the_method": {"known_error": "In our tests on ten ionic halides to which it gave 4 to 6 eV, HSE06 was 1.1 to 2.6 eV narrower than the measured band gap."}}, "run_times": {"this_property": ["HSE06 single point with band energies (12 atoms, 25 k-points, bands at 5 k-points): 14 s on 16 vCPUs (AMD EPYC).", "r²SCAN+SOC single point with band energies (12 atoms, 49 k-points, with a search for the band edges over many further k-points): 19 s on 16 vCPUs (Intel Xeon).", "Together these used 8.8 vCPU-minutes.", "Of these, the runs added for a study of the band edges with spin–orbit coupling (methods run: r²SCAN+SOC) used 5.1 vCPU-minutes.", "A calculation may also rest on runs that weren't added for it."]}}